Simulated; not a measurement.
{"formula": "Fe2NbAl", "space_group": "Fm-3m", "property": "effective masses", "method": {"name": "r²SCAN without spin–orbit coupling or phonons, as the bare bands' conductivity masses, averaged over each edge's carriers at 300 K", "program": "The DFT code and BoltzTraP2 26.3.1", "known_error": "We have no test on the edges of a gap that may lie between d levels, whose masses depend strongly on the functional."}, "notes": ["The distance to the next band is the least at one k-point, among the states within 0.1 eV of the edge.", "Spin–orbit coupling splits a degenerate valence top, and in our tests on nine cubic crystals made the holes' density-of-states mass 1.8 times lighter.", "The remaining notes are on the crystal's structure and ground state.", "r²SCAN puts the magnetic metals Cr, Fe and Co too low in energy beside many of their compounds, so one that has been made can seem unstable, most of all where that element is among its competing phases.", "In an intermetallic compound, boride, carbide or silicide of a transition metal, the gap in r²SCAN can be too wide as well as too narrow."], "caution": "Some of these results are doubtful; see the notes after them.", "values": {"electron_mass_mₑ": 0.42, "electron_density_of_states_mass_mₑ": 0.8, "effective_density_of_conduction_states_at_300_K_per_cm3": 1.8e+19, "conduction_bottom_at": "X", "distance_to_the_next_conduction_band_eV": 0.03, "hole_mass_mₑ": 0.52, "hole_density_of_states_mass_mₑ": 1.7, "effective_density_of_valence_states_at_300_K_per_cm3": 5.6e+19, "valence_top_at": "X", "distance_to_the_next_valence_band_eV": 0.0}, "structure": {"cell": {"a": 5.875}, "sites": [["Fe", "8c", 0.25, 0.25, 0.25], ["Nb", "4a", 0, 0, 0], ["Al", "4b", 0.5, 0.5, 0.5]], "relaxed_in": "r²SCAN", "starting_structure": "a calculated one from the Open Quantum Materials Database"}, "ground_state": {"method": "r²SCAN", "program": "dft", "energy_above_hull_meV_per_atom": 18, "magnetic_order": "none"}, "notes_on_the_results": {"notes": ["Two bands meet at the valence top.", "The gap of these bands, 0.60 eV, is well under HSE06's with spin–orbit coupling, 1.13, but HSE06 can overstate the gaps of such compounds, so either may be the nearer."]}, "run_times": {"this_property": ["r²SCAN single point with band energies, 6 runs (4 atoms, 432 k-points): from 4 s (bands at 45 k-points) to 7 s (bands at 320 k-points) on 4 vCPUs (AMD EPYC), summing to 34 s.", "BoltzTraP2, band interpolation and Boltzmann transport (4 atoms, 5 bands, 509 irreducible k-points): 32 s on 4 vCPUs (AMD EPYC).", "Together these used 4.4 vCPU-minutes."]}}